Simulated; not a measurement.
{"formula": "GaN", "crystal": "GaN", "space_group": "P6_3mc", "property": "how much a point defect lowers the lattice thermal conductivity", "of": {"defect": "Ba on Ga's site", "site": "2b (0.3333, 0.6667, 0)", "charge": -1, "unpaired_electrons": 0, "guest's_distance_from_that_site_in_r²SCAN_Å": 0.09, "masses_amu": {"Ba": 137.3, "Ga": 69.7}, "1e20_per_cm3_as_percent_of_the_atoms": 0.11}, "series": ["Defects on Ga's site in GaN, at a charge of −1, as scatterers of heat", "Ba on Ga's site in GaN, at each charge, as a scatterer of heat", "Ba on Ga's site in different crystals, at a charge of −1, as a scatterer of heat"], "method": {"programs": "VASP 6.6.1 for the forces, phono3py 4.13 for three-phonon scattering and the Boltzmann equation, FourPhonon 1.3 for four-phonon scattering, and our own scripts for the sum over the three lowest branches, isotope scattering (by Tamura's formula), relaxations, force constants and T-matrix", "steps": ["The defect's spin and starting structure were taken from a separate search of ours in VASP, among several structures. By that search's energies in r²SCAN, set against HSE06's band edges, this is its stable charge for Fermi levels from 1.2 to 3.21 eV above the valence-band top, in a gap of 3.21 eV.", "It was relaxed in r²SCAN in supercells of 72 and 192 sites, and from r²SCAN's structure in HSE06 and in PBEsol in 72, each at that method's own lattice constants, in a uniform background charge. Since one k-point can distort a defect in the small supercell, r²SCAN relaxed it there with 3 symmetric ones, and the force that one alone then leaves was taken out of the other two methods' relaxations. Its distances and stretching constants are given for the large supercell in r²SCAN, and for the small one in the other two.", "In each of those, force constants were calculated for the guest and its first neighbours, and for any far-moved or spin-bearing atoms and their neighbours, by moves of ±0.02 Å, with symmetry used for equivalent atoms. In r²SCAN's small supercell that was done for the nearest 18 atoms, out to about the second neighbours, and every method takes the outer ones' part from there. HSE06 and PBEsol take the change from the small supercell to the large one from r²SCAN. Further out, to about 9 Å, the change in the force constants comes from the defect's strain and the pure crystal's third-order constants.", "Each phonon's rate of scattering is the T-matrix's, which holds to all orders for one defect in an endless crystal (after Mingo and others, 2010). It's averaged over the defect's orientations, multiplied by the concentration, and added to the phonon's other rates. A rate that is given for a frequency is a weighted mean over the phonons within about 12% of it, each scaled to it as the fourth power (or within about 20% and as the square, for the pure crystal's). So near a sharp resonance it can be far from the rate at that very frequency. Mass and bonds interfere, so their separate parts don't add up to the whole. A resonance here is a frequency at which one scattering channel's phase shift rises through an odd multiple of π/2, where that channel scatters as strongly as it can. It may be sharp or very broad, and is counted only if the shift goes on by at least 0.1π before it falls back. The shifts are found with the crystal's spectrum smoothed over about 0.2% of its highest frequency, so a resonance that needs a sharper feature of that spectrum, such as a flat band's edge, isn't counted. In 200 tests on coarser grids of frequencies and wavevectors, 96% gave the same result within 3%. In the others the lowest resonance moved by up to 60%, or was found on only one grid.", "The pure crystal was relaxed in each method, at 0 K and with no thermal expansion. HSE06's was relaxed in r²SCAN with the hybrid's change in the forces and stress added, as found in a supercell of 72 atoms.", "Its harmonic force constants come from moving each atom by ±0.02 Å, in r²SCAN in a supercell of 192 atoms. HSE06's and PBEsol's are those, plus the method's own difference from r²SCAN in 72 atoms. Each supercell has one k-point, away from Γ, and a cutoff of 420 eV. The dipoles' long-range part has VASP's Born charges in PBEsol, and the electronic permittivity in r²SCAN from our DFT code. It's multiplied by 1.05 in HSE06 and 0.91 in PBEsol, as fitted to their distant force constants.", "Its third- and fourth-order constants were fitted to the forces in small, randomly shaken supercells, in r²SCAN and in PBEsol. HSE06 has no fit of its own. It takes r²SCAN's, with the third order multiplied by 0.99, the ratio of the two methods' cubic forces in one shaken supercell.", "The conductivity is the lattice's alone, with three-phonon, four-phonon and natural isotope scattering, and is a mean over directions unless one is named. Relaxation times were summed over a mesh of 10,935 wavevectors, except in the three lowest branches, which our own script summed over 6,000 distinct ones that crowd towards Γ. There the three- and four-phonon rates are interpolated, with the three-phonon ones near Γ calculated on meshes two and four times as fine. For longer waves than were calculated, both are taken to fall as the square of the frequency. What the full solution of the Boltzmann equation adds to the relaxation times' result was taken from a mesh of 2,025 wavevectors, and the tunnelling between branches was added."], "known_error": "This method missed our pass mark against measurements at 300 K. For 11 impurities that give few free carriers, r²SCAN's added thermal resistivity is typically off by a factor of 1.6, either way, where the mark was 1.5. The worst three are off by 2.5 to 3, and the conductivity itself typically by 22%. Of 21 pairs of their samples that differ clearly, 15 are in the right order. A twelfth impurity gave no result. It's much worse for dopants that give free carriers. For five in Si, 3C-SiC and GaN, the measured added resistivity is typically four times r²SCAN's, and can be far more, probably because the carriers' own scattering is left out. So these values aren't those of a crystal with that many free carriers. The change in the force constants is cut off beyond the nearest atoms, in every method alike. Against r²SCAN's own forces for a frozen sound wave, on ten dopants, that put the bonds' part of the scattering off by about 10% in the middle of the acoustic band, and by a typical factor of 1.5 (2.7 at worst) at the lowest frequencies tested, either way. Against published calculations of 12 defects, r²SCAN's added resistivity is within 40% for nine. For three shallow dopants it's about two to four times smaller than theirs, which we haven't explained."}, "results": {"r²SCAN": {"mean_conductivity_at_300_K_without_free_carriers_W_per_m_K": {"pure": 236, "1e17 per cm³": 234, "1e18 per cm³": 222, "1e19 per cm³": 172, "1e20 per cm³": 78.5, "1e21 per cm³": 23.6}, "defects_per_cm3_that_lower_it_by": {"a tenth": 1.9e+18, "half": 3.8e+19}, "with_1e20_defects_per_cm3": {"fall_at_300_K_percent": 67, "added_thermal_resistivity_at_300_K_m_K_per_kW": 8.5, "conductivity_at_300_K_with_part_of_the_scattering_W_per_m_K": {"the change of mass alone": 142, "the change of the bonds alone": 91.3}, "other_conductivities_W_per_m_K": {"across c, at 300 K": {"pure": 234, "with_defects": 77.7}, "along c, at 300 K": {"pure": 241, "with_defects": 80.1}, "at 200 K": {"pure": 388, "with_defects": 101}, "at 400 K": {"pure": 169, "with_defects": 65.7}, "at 600 K": {"pure": 106, "with_defects": 50.6}, "with boundaries that limit free paths to 20 nm, at 300 K": {"pure": 21.3, "with_defects": 15.4}, "with boundaries that limit free paths to 100 nm, at 300 K": {"pure": 61.5, "with_defects": 31.3}, "with boundaries that limit free paths to 1000 nm, at 300 K": {"pure": 147, "with_defects": 49.4}}, "below_which_half_of_the_heat_is_carried_by_relaxation_times_at_300_K": {"frequency_THz": {"pure": 3.5}, "free_path_nm": {"pure": 350}}, "mean_scattering_rates_of_phonons_at_300_K_per_ns": {"1 THz": {"by_the_defects": 0.5, "by_their_mass_alone": 0.046, "by_their_bonds_alone": 0.35, "in_the_pure_crystal": 1.3}, "1.5 THz": {"by_the_defects": 4.9, "by_their_mass_alone": 0.27, "by_their_bonds_alone": 2.2, "in_the_pure_crystal": 2.2}, "2 THz": {"by_the_defects": 93, "by_their_mass_alone": 1.1, "by_their_bonds_alone": 11, "in_the_pure_crystal": 3.9}, "3 THz": {"by_the_defects": 86, "by_their_mass_alone": 12, "by_their_bonds_alone": 220, "in_the_pure_crystal": 12}, "4 THz": {"by_the_defects": 74, "by_their_mass_alone": 71, "by_their_bonds_alone": 85, "in_the_pure_crystal": 30}, "6 THz": {"by_the_defects": 63, "by_their_mass_alone": 26, "by_their_bonds_alone": 51, "in_the_pure_crystal": 27}}}, "lowest_resonance": {"frequency_THz": 2.3}, "the_guest's_neighbours": [{"to": "3 N", "distance_Å": 2.43, "stretching_constant_eV_per_Å2": 7.2}, {"to": "1 N", "distance_Å": 2.48, "stretching_constant_eV_per_Å2": 6.1}], "Ga's_neighbours_in_the_pure_crystal": [{"to": "4 N", "distance_Å": 1.95, "stretching_constant_eV_per_Å2": 8.2}], "principal_stiffnesses_against_moving_that_atom_alone_eV_per_Å2": {"Ba": [14.2, 14.2, 15.1], "Ga in the pure crystal": [18.7, 19.2, 19.2]}}, "HSE06": {"mean_conductivity_at_300_K_without_free_carriers_W_per_m_K": {"pure": 234, "1e17 per cm³": 233, "1e18 per cm³": 220, "1e19 per cm³": 172, "1e20 per cm³": 80.5, "1e21 per cm³": 24.8}, "defects_per_cm3_that_lower_it_by": {"a tenth": 2e+18, "half": 4.1e+19}, "with_1e20_defects_per_cm3": {"fall_at_300_K_percent": 66, "added_thermal_resistivity_at_300_K_m_K_per_kW": 8.2, "conductivity_at_300_K_with_part_of_the_scattering_W_per_m_K": {"the change of mass alone": 144, "the change of the bonds alone": 92.9}, "other_conductivities_W_per_m_K": {"across c, at 300 K": {"pure": 235, "with_defects": 80.3}, "along c, at 300 K": {"pure": 234, "with_defects": 80.7}, "at 200 K": {"pure": 390, "with_defects": 105}, "at 400 K": {"pure": 167, "with_defects": 66.9}, "at 600 K": {"pure": 104, "with_defects": 51.0}, "with boundaries that limit free paths to 20 nm, at 300 K": {"pure": 21.5, "with_defects": 15.6}, "with boundaries that limit free paths to 100 nm, at 300 K": {"pure": 60.9, "with_defects": 31.4}, "with boundaries that limit free paths to 1000 nm, at 300 K": {"pure": 144, "with_defects": 49.4}}, "below_which_half_of_the_heat_is_carried_by_relaxation_times_at_300_K": {"frequency_THz": {"pure": 3.4}, "free_path_nm": {"pure": 370}}, "mean_scattering_rates_of_phonons_at_300_K_per_ns": {"1 THz": {"by_the_defects": 0.48, "by_their_mass_alone": 0.044, "by_their_bonds_alone": 0.33, "in_the_pure_crystal": 1.2}, "1.5 THz": {"by_the_defects": 4.6, "by_their_mass_alone": 0.26, "by_their_bonds_alone": 2.1, "in_the_pure_crystal": 2.1}, "2 THz": {"by_the_defects": 78, "by_their_mass_alone": 0.99, "by_their_bonds_alone": 11, "in_the_pure_crystal": 3.9}, "3 THz": {"by_the_defects": 90, "by_their_mass_alone": 11, "by_their_bonds_alone": 240, "in_the_pure_crystal": 12}, "4 THz": {"by_the_defects": 71, "by_their_mass_alone": 72, "by_their_bonds_alone": 86, "in_the_pure_crystal": 30}, "6 THz": {"by_the_defects": 63, "by_their_mass_alone": 27, "by_their_bonds_alone": 53, "in_the_pure_crystal": 29}}}, "lowest_resonance": {"frequency_THz": 2.3}, "the_guest's_neighbours": [{"to": "3 N", "distance_Å": 2.39, "stretching_constant_eV_per_Å2": 8.2}, {"to": "1 N", "distance_Å": 2.45, "stretching_constant_eV_per_Å2": 6.7}], "Ga's_neighbours_in_the_pure_crystal": [{"to": "3 N", "distance_Å": 1.94, "stretching_constant_eV_per_Å2": 8.1}, {"to": "1 N", "distance_Å": 1.95, "stretching_constant_eV_per_Å2": 7.6}], "principal_stiffnesses_against_moving_that_atom_alone_eV_per_Å2": {"Ba": [14.7, 14.7, 15.3], "Ga in the pure crystal": [18.4, 19.4, 19.4]}}, "PBEsol": {"mean_conductivity_at_300_K_without_free_carriers_W_per_m_K": {"pure": 221, "1e17 per cm³": 219, "1e18 per cm³": 207, "1e19 per cm³": 163, "1e20 per cm³": 76.0, "1e21 per cm³": 23.1}, "defects_per_cm3_that_lower_it_by": {"a tenth": 2e+18, "half": 4.1e+19}, "with_1e20_defects_per_cm3": {"fall_at_300_K_percent": 66, "added_thermal_resistivity_at_300_K_m_K_per_kW": 8.6, "conductivity_at_300_K_with_part_of_the_scattering_W_per_m_K": {"the change of mass alone": 136, "the change of the bonds alone": 87.9}, "other_conductivities_W_per_m_K": {"across c, at 300 K": {"pure": 220, "with_defects": 75.3}, "along c, at 300 K": {"pure": 223, "with_defects": 77.4}, "at 200 K": {"pure": 367, "with_defects": 98.7}, "at 400 K": {"pure": 157, "with_defects": 63.4}, "at 600 K": {"pure": 97.0, "with_defects": 48.1}, "with boundaries that limit free paths to 20 nm, at 300 K": {"pure": 20.6, "with_defects": 15.0}, "with boundaries that limit free paths to 100 nm, at 300 K": {"pure": 58.6, "with_defects": 30.5}, "with boundaries that limit free paths to 1000 nm, at 300 K": {"pure": 138, "with_defects": 48.1}}, "below_which_half_of_the_heat_is_carried_by_relaxation_times_at_300_K": {"frequency_THz": {"pure": 3.4}, "free_path_nm": {"pure": 350}}, "mean_scattering_rates_of_phonons_at_300_K_per_ns": {"1 THz": {"by_the_defects": 0.57, "by_their_mass_alone": 0.05, "by_their_bonds_alone": 0.39, "in_the_pure_crystal": 1.3}, "1.5 THz": {"by_the_defects": 6.3, "by_their_mass_alone": 0.29, "by_their_bonds_alone": 2.5, "in_the_pure_crystal": 2.4}, "2 THz": {"by_the_defects": 170, "by_their_mass_alone": 1.2, "by_their_bonds_alone": 15, "in_the_pure_crystal": 4.1}, "3 THz": {"by_the_defects": 72, "by_their_mass_alone": 15, "by_their_bonds_alone": 180, "in_the_pure_crystal": 13}, "4 THz": {"by_the_defects": 72, "by_their_mass_alone": 64, "by_their_bonds_alone": 79, "in_the_pure_crystal": 33}, "6 THz": {"by_the_defects": 61, "by_their_mass_alone": 24, "by_their_bonds_alone": 47, "in_the_pure_crystal": 29}}}, "lowest_resonance": {"frequency_THz": 2.2}, "the_guest's_neighbours": [{"to": "3 N", "distance_Å": 2.39, "stretching_constant_eV_per_Å2": 7.8}, {"to": "1 N", "distance_Å": 2.46, "stretching_constant_eV_per_Å2": 6.2}], "Ga's_neighbours_in_the_pure_crystal": [{"to": "4 N", "distance_Å": 1.95, "stretching_constant_eV_per_Å2": 7.9}], "principal_stiffnesses_against_moving_that_atom_alone_eV_per_Å2": {"Ba": [13.9, 13.9, 14.6], "Ga in the pure crystal": [17.7, 18.4, 18.4]}}}, "agreement": "At 300 K, 1e20 of these defects per cm³ lower the mean conductivity by 67% in r²SCAN, 66% in HSE06 and 66% in PBEsol. So the methods agree closely on the added resistivity, whose largest value is 1.06 times the smallest. Beside that of the Ga that it replaces, the guest's mean stiffness is 24% lower in r²SCAN, 22% lower in HSE06 and 22% lower in PBEsol. In every method the change of the bonds alone scatters more than that of mass. The lowest resonance is at 2.3 THz in r²SCAN, 2.3 THz in HSE06 and 2.2 THz in PBEsol.", "structure": {"host": {"cell_in_Å": {"r²SCAN": {"a": 3.189, "c": 5.193}, "HSE06": {"a": 3.184, "c": 5.18}, "PBEsol": {"a": 3.181, "c": 5.182}}, "sites_in_r²SCAN": [["Ga", "2b", 0.3333, 0.6667, 0.0], ["N", "2b", 0.3333, 0.6667, 0.3768]], "starting_structure": "a calculated one from the Materials Project"}, "the_guest's_place_in_r²SCAN_as_fractions_of_the_cell": [0.332, 0.666, 0.019], "nearby_atoms_in_r²SCAN_in_Å_from_the_guest_with_x_along_a_and_y_in_the_plane_of_a_and_b": [["Ba", 0.0, 0.0, 0.0], ["N", 1.96, -1.12, -0.9], ["N", 0.01, 2.26, -0.9], ["N", -1.95, -1.13, -0.9], ["N", 0.0, 0.0, 2.48], ["Ga", 1.64, -0.94, 2.62], ["Ga", -1.63, -0.94, 2.62], ["Ga", 0.0, 1.89, 2.62], ["Ga", -1.6, 2.84, -0.12], ["Ga", 1.66, -2.8, -0.12], ["Ga", -3.26, -0.03, -0.12], ["Ga", -1.65, -2.8, -0.12], ["Ga", 3.26, -0.03, -0.12], ["Ga", 1.61, 2.84, -0.12], ["N", 0.0, 0.0, -3.29], ["Ga", 1.66, -0.95, -2.75], ["Ga", 0.0, 1.91, -2.75], ["Ga", -1.65, -0.95, -2.75]]}, "notes": {"on all the methods": ["These values are for this defect alone, spread at random, with no clusters or precipitates. The higher concentrations may be far more than the crystal can dissolve.", "A charged defect comes with free carriers or with other defects that balance its charge, and their own scattering is left out, as is any heat that carriers conduct. For a shallow dopant, the free carriers can scatter more than the dopant does.", "The charge's pull on the ions is included only within the supercell. In 16 tests in r²SCAN, carrying it on to 11 Å by Coulomb's law typically raised the added resistivity by about 10% (from −4 to +21%), so it's probably a little low here, unless other charges screen that pull. The rates at the lowest frequencies typically rose by half, and at most nearly threefold, while some others fell. In 56 more tests it moved the lowest resonance by over 10% in about a tenth, and at most by a factor of two.", "Spin–orbit coupling is left out.", "In r²SCAN, the added resistivity at 1e20 per cm³ changes by 1.8% without the finest mesh of wavevectors, by relaxation times, and by under 0.1% if the second neighbours' own force constants come from the strain alone.", "In the small supercell, one k-point leaves a force of up to 0.17 eV/Å in r²SCAN on the structure that was relaxed with several. So the defect feels its periodic images strongly there, and the other methods' differences from r²SCAN are less sure.", "The pure crystal's own force constants and scattering rates were calculated once beforehand, in 599 core-hours, which the runs below leave out.", "VASP prints its BRMIX warning once in a charged cell's first, rough run, since that starts from neutral atoms' density. That one is harmless."]}, "run_times": ["r²SCAN relaxation in VASP, 4 runs (72 to 192 atoms): 1,125 to 2,823 s each on 32 vCPUs (AMD EPYC).", "r²SCAN relaxation in VASP (72 atoms): 143 s on 16 vCPUs (AMD EPYC).", "r²SCAN force constants in VASP, 2 runs (72 atoms): 1,772 to 2,401 s each on 16 vCPUs (Intel Xeon).", "the change in the force constants, and the supercell's stability, 4 runs: 1 to 2 s each on 4 vCPUs (AMD EPYC, Intel Xeon).", "r²SCAN force constants in VASP, 6 runs (192 atoms): 3,006 to 4,966 s each on 32 vCPUs (AMD EPYC, Intel Xeon).", "the T-matrix, and the Boltzmann equation in phono3py, 3 runs: 211 to 281 s each on 16 vCPUs (AMD EPYC, Intel Xeon).", "the scattering's phase shifts, for any resonances, 3 runs: 51 to 63 s each on 16 vCPUs (AMD EPYC).", "HSE06 relaxation in VASP (72 atoms): 1,365 s on 32 vCPUs (AMD EPYC).", "HSE06 force constants in VASP, 6 runs (72 atoms): 1,450 to 2,726 s each on 32 vCPUs (AMD EPYC, Intel Xeon).", "PBEsol relaxation in VASP (72 atoms): 227 s on 16 vCPUs (AMD EPYC).", "PBEsol force constants in VASP (72 atoms): 1,885 s on 16 vCPUs (AMD EPYC)."]}